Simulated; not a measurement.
{"subject": "Diffusion of one Ni adatom on Cu(110) under 1.5% of biaxial compression", "series": ["Adatoms on Cu(110) under 1.5% of biaxial compression, in which the adatom changes", "Ni adatoms on Cu(110), under strain, in which the biaxial strain changes"], "substrate": "The cell has Cu₈₄ and one adatom, in 9.92 × 10.52 Å at 90°, and is 23.1 Å high. It was cut from the fcc crystal (a = 3.561 Å in r²SCAN+rVV10), with close-packed rows along x, and its lowest 36 atoms are held. The clean slab was relaxed in each semilocal method, also from one random shake, which found nothing lower by over 0.02 eV. No other reconstruction was tried, whatever the real face does.", "method": {"r²SCAN+rVV10": "Plane-wave PAW in the DFT code, with a cutoff of 510 eV (the middle of a smooth one), 3 × 3 k-points centred on Γ, Gaussian smearing of 0.15 eV extrapolated to zero, and a dipole correction. Spin is collinear, with a free moment. Each site and saddle is converged to 0.03 eV/Å on DFT's own forces, and each saddle's DFT curvature along its path is negative or nearly zero, unless a doubt says otherwise. Forces had an SCF tolerance of 1e-6 eV an atom, which is looser than the default. Each energy had the default, and the program's search for lower electronic states.", "PBEsol": "Converged in the same way at its own lattice constant (+0.1%), with a cutoff of 420 eV. Its points began at r²SCAN+rVV10's, and it had no search of its own for other sites or paths.", "RPBE": "Converged in the same way at its own lattice constant (+3.2%), with a cutoff of 420 eV. Its points began at r²SCAN+rVV10's, and it had no search of its own for other sites or paths.", "search": "The learned potential PET-OMat-S v1.0.0, corrected to this case's 22 r²SCAN+rVV10 points, proposed the structures. From 6 unlike places it found 2 sites and traced 4 paths between sites, and 3 exchanges with one surface atom, of which DFT followed the lowest if it came within about 0.6 eV of the hops. Every energy here is DFT's, but which sites a saddle joins, and the stability of each point in other directions, rest on that corrected potential.", "left_out": "The energies have no zero-point or thermal part, and no spin–orbit coupling. The cell is neutral, and the surface has no defects but those named."}, "known_errors": ["No measurement on a strained, capped, alloyed or partly covered metal was compared. Against 87 measured barriers on flat faces, mostly of metals, r²SCAN+rVV10's median error is 26% (0.08 eV), more often too high than too low, which misses our mark of 20%. Between cases that share an adatom or a substrate and differ by over 0.1 eV, it has the right order in 169 of 186 pairs, with a mean error of 47% of the mean difference. The measurements have errors too, and those of different laboratories sometimes differ severalfold. On the 67 that all three have, the median errors are 25% in r²SCAN+rVV10, 26% in PBEsol and 19% in RPBE.", "Against 26 measured adsorption energies of metal atoms, nearly all on metals, r²SCAN+rVV10's median error is 26% (0.53 eV; always guessing the measured median gives 15%), and it binds too strongly in 21. That misses our mark of 10%.", "A harder search from other starts, begun on another potential, was made for 24 random cases of this sort. It changed none of 31 barriers by over 0.03 eV, and 2 more had a value in only one of the searches. Rearranged structures are only met by chance, and it met one over 0.1 eV below the usual search's lowest in 1 of those cases. In one its lowest site was 1.6 eV (20%) higher.", "In 15 random cases on flat metals, two more layers with a finer k-mesh and more vacuum changed barriers by a mean of 0.01 eV (2% of their mean size) and at most 0.03 eV, and adsorption energies by a mean of 0.04 eV (1% or less of their mean size) and at most 0.14 eV. In 1 case the larger cell gave no barrier. In one more the two cells' lowest sites were unlike structures, 2.8 eV apart.", "In 11 random cases on flat metals, a wider cell changed barriers by a mean of 0.01 eV (3% of their mean size) and at most 0.07 eV, and adsorption energies by a mean of 0.04 eV (1% of their mean size) and at most 0.11 eV. In one more the two cells' lowest sites were unlike structures, 1.1 eV apart."], "meanings": "An adsorption energy is from the clean slab and the free atom, and is negative where the atom binds. A barrier for hopping is the highest saddle on the lowest route that was found from the adatom's lowest site to a copy of it, less that site's energy. A structure counts as rearranged, and not as a site, if an atom of the slab has left its place, or if the adatom lies over 2 Å below where it would touch the slab from above (by covalent radii). In an exchange the adatom takes a surface atom's place, and that atom becomes the adatom. Its barrier also counts from the lowest site.", "energies_eV": {"barrier for hopping, in any other direction": {"r²SCAN+rVV10": 1.435, "PBEsol": 1.814, "RPBE": 1.457}, "barrier for exchange with a surface atom": {"r²SCAN+rVV10": 0.286, "PBEsol": 0.308, "RPBE": 0.245}, "adsorption energy": {"r²SCAN+rVV10": -3.771, "PBEsol": -4.481, "RPBE": -3.297}}, "not_found": ["The barrier for hopping in the easiest direction isn't given in r²SCAN+rVV10, PBEsol and RPBE, as r²SCAN+rVV10's lowest route shares its saddle with a downhill exchange, so the atom may be trapped on the way. That route's top lies 0.29, 0.31 and 0.24 eV above the site."], "agreement_between_methods": ["The adsorption energy spans 1.184 eV among these 3 methods, or 31% of their mean size.", "They agree on the sign of each energy that more than one of them gives."], "rates_per_second": {"about": "At 25, 100, 250 and 400 °C, for crossing one copy of that saddle from the site that its barrier counts from, by transition-state theory with no tunnelling or recrossing. Every method takes r²SCAN+rVV10's prefactors, which treat the adatom alone, on a held slab, as a quantum harmonic oscillator. The prefactors haven't been checked against measurements, and an error of 0.1 eV in a barrier changes a rate 49-fold at 25 °C and 5.6-fold at 400 °C.", "hopping, in any other direction": {"prefactor": "5.3e12, 5.2e12, 5.2e12, 5.2e12 (from vibrations of 3.3, 5.4 and 5.9 THz at the site, and 3.5 and 5.8 THz across the saddle)", "r²SCAN+rVV10": "2.9e-12, 2.2e-7, 7.8e-2, 9.3e1", "PBEsol": "1.2e-18, 1.7e-12, 1.7e-5, 1.4e-1", "RPBE": "1.2e-12, 1.1e-7, 4.8e-2, 6.4e1", "fastest_over_slowest": "2.5e6, 1.3e5, 4.5e3, 6.9e2"}, "exchange with a surface atom": {"prefactor": "5.3e12, 5.2e12, 5.2e12, 5.2e12 (assumed to be that for hopping in any other direction, so these rates may be tenfold off or more)", "r²SCAN+rVV10": "7.8e7, 7.2e8, 9.1e9, 3.7e10", "PBEsol": "3.3e7, 3.6e8, 5.6e9, 2.6e10", "RPBE": "3.8e8, 2.6e9, 2.3e10, 7.6e10", "fastest_over_slowest": "12, 7.1, 4, 3"}}, "routes_in_r²SCAN+rVV10": {"barrier for hopping, in any other direction": "The route runs across the close-packed rows. On the corrected potential the route has 3 moves, of 1.4, 2.3 and 1.4 Å, and advances by (0.0, 3.5) Å.", "barrier for exchange with a surface atom": "On the corrected potential the Cu atom that is pushed out ends 4.2 Å from where the adatom was, across the close-packed rows."}, "sites_and_saddles_in_r²SCAN+rVV10": {"lowest site": {"place": "a hollow of the trough", "nearest_neighbours_A": "1 Cu at 2.30, 4 Cu at 2.39", "height_over_the_clean_slab's_outermost_atom_A": 1.05, "most_displaced_atom_of_the_slab": "Cu, by 0.08 Å", "adatom's_Bader_charge_e": -0.09, "adatom's_Hirshfeld_moment_muB": 0.26, "cell's_moment_muB": 0.26, "change_in_the_work_function_eV": -0.03, "atoms_around_the_adatom_A": "Ni 0.00 0.00 0.00; Cu 0.00 0.00 -2.30; Cu 1.24 1.78 -1.02; Cu 1.24 -1.78 -1.02; Cu -1.24 1.78 -1.02; Cu -1.24 -1.78 -1.02; Cu 2.47 0.00 -2.18; Cu -2.48 0.00 -2.18; Cu 1.24 1.76 -3.53; Cu 1.24 -1.76 -3.53; Cu -1.25 1.76 -3.53; Cu -1.25 -1.76 -3.53; Cu 0.00 3.52 -2.23; Cu 0.00 -3.52 -2.23"}, "saddle of the hop in the easiest direction, whose barrier isn't given": {"energy_over_the_lowest_site_eV": 0.286, "nearest_neighbours_A": "1 Cu at 2.28, 1 Cu at 2.33, 1 Cu at 2.35, 1 Cu at 2.48, 1 Cu at 2.51", "height_over_the_clean_slab's_outermost_atom_A": 0.81, "most_displaced_atom_of_the_slab": "Cu, by 0.92 Å, with its neighbours 1 Ni at 2.33, 1 Cu at 2.35, 1 Cu at 2.36, 1 Cu at 2.51, 1 Cu at 2.56, 1 Cu at 2.68 Å", "adatom's_Bader_charge_e": -0.05, "adatom's_Hirshfeld_moment_muB": 0.67, "cell's_moment_muB": 0.61, "change_in_the_work_function_eV": 0.01, "adatom's_rough_share_of_the_motion_along_the_path": 0.46, "atoms_around_the_adatom_A": "Ni 0.00 0.00 0.00; Cu -0.79 0.31 -2.12; Cu 0.50 -2.25 -0.35; Cu 0.50 2.16 -0.79; Cu -1.88 -1.43 -0.77; Cu 1.64 0.26 -1.88; Cu -1.95 1.96 -0.76; Cu 2.86 -1.51 -0.76; Cu 0.46 -1.47 -3.27; Cu 2.94 2.05 -0.79; Cu -3.26 0.27 -1.98; Cu 0.47 2.07 -3.29; Cu -0.80 -3.24 -2.06; Cu -2.03 -1.47 -3.31"}, "saddle of the hop in another direction": {"energy_over_the_lowest_site_eV": 1.435, "place": "a short bridge, on a row", "nearest_neighbours_A": "2 Cu at 2.31", "height_over_the_clean_slab's_outermost_atom_A": 1.96, "most_displaced_atom_of_the_slab": "Cu, by 0.04 Å", "adatom's_Bader_charge_e": 0.04, "adatom's_Hirshfeld_moment_muB": 1.25, "cell's_moment_muB": 1.37, "change_in_the_work_function_eV": -0.19, "adatom's_rough_share_of_the_motion_along_the_path": 0.97, "atoms_around_the_adatom_A": "Ni 0.00 0.00 0.00; Cu -1.26 0.00 -1.93; Cu 1.27 0.00 -1.93; Cu 0.00 1.75 -3.12; Cu 0.00 -1.75 -3.12; Cu -1.24 3.50 -1.95; Cu 1.24 3.50 -1.95; Cu -1.24 -3.51 -1.95; Cu 1.24 -3.51 -1.95; Cu -3.72 0.00 -1.95; Cu 3.72 0.00 -1.95"}, "end of the exchange": {"nearest_neighbours_A": "1 Cu at 2.39, 2 Cu at 2.41, 1 Cu at 2.42, 1 Cu at 2.44, 1 Cu at 2.45, 2 Cu at 2.46", "height_over_the_clean_slab's_outermost_atom_A": -0.06, "most_displaced_atom_of_the_slab": "Cu, by 2.35 Å, with its neighbours 1 Cu at 2.35, 1 Ni at 2.39, 1 Cu at 2.41, 1 Cu at 2.44, 1 Cu at 2.47 Å", "place": "in the place of the atom that it pushed out", "adatom's_Bader_charge_e": -0.09, "adatom's_Hirshfeld_moment_muB": 0.0, "change_in_the_work_function_eV": -0.01, "atoms_around_the_adatom_A": "Ni 0.00 0.00 0.00; Cu -1.14 -1.74 1.17; Cu -1.23 1.74 -1.12; Cu 1.24 1.75 -1.12; Cu 1.23 -1.78 -1.09; Cu 0.00 -0.01 -2.43; Cu 2.45 -0.01 0.08; Cu -1.23 -1.77 -1.18; Cu -2.46 0.01 0.10; Cu 2.48 -0.02 -2.41; Cu -2.48 -0.01 -2.42; Cu 0.00 3.50 0.06; Cu 0.01 -3.57 0.09"}, "other site 1": {"energy_over_the_lowest_site_eV": 0.161, "nearest_neighbours_A": "3 Cu at 2.33, 1 Cu at 2.43, 2 Cu at 2.56", "height_over_the_clean_slab's_outermost_atom_A": 0.61, "most_displaced_atom_of_the_slab": "Cu, by 1.36 Å, with its neighbours 1 Ni at 2.33, 2 Cu at 2.38, 1 Cu at 2.47, 2 Cu at 2.60 Å", "adatom's_Bader_charge_e": -0.07, "adatom's_Hirshfeld_moment_muB": 0.36, "cell's_moment_muB": 0.34, "change_in_the_work_function_eV": 0.04, "atoms_around_the_adatom_A": "Ni 0.00 0.00 0.00; Cu 0.00 -2.32 0.09; Cu -1.24 0.64 -1.87; Cu 1.24 0.64 -1.87; Cu 0.00 2.37 -0.57; Cu 2.22 -1.14 -0.55; Cu -2.22 -1.14 -0.55; Cu 0.00 -1.16 -3.05; Cu 2.47 2.31 -0.58; Cu -2.47 2.31 -0.58; Cu 1.24 -2.95 -1.84; Cu -1.24 -2.95 -1.84; Cu 0.00 2.39 -3.11; Cu 2.47 -1.16 -3.07; Cu -2.47 -1.16 -3.07; Cu 3.70 0.55 -1.74; Cu -3.70 0.55 -1.74"}}, "clean_surface": {"work_function_eV": {"r²SCAN+rVV10": 4.38, "PBEsol": 4.43, "RPBE": 4.14}, "top_layer's_d_band_centre_from_the_Fermi_level_eV": {"r²SCAN+rVV10": {"Cu": -2.48}}}, "free_atom": {"moment_muB": {"r²SCAN+rVV10": 2.0, "PBEsol": 2.0, "RPBE": 2.0}}, "run_times": ["r²SCAN+rVV10 relaxation of a bulk metal in the DFT code (1 atoms): 8 s on 8 vCPUs (AMD EPYC).", "r²SCAN+rVV10 relaxation of a clean slab (84 atoms): 403 s on 16 vCPUs (AMD EPYC).", "search for sites and paths on the learned potential PET-OMat-S v1.0.0 (85 atoms): 76 s on 8 vCPUs (Intel Xeon).", "r²SCAN+rVV10 single points that steer the search in the DFT code, 4 runs (85 atoms): 22 to 37 s each on one H100.", "search for sites and paths on the learned potential PET-OMat-S v1.0.0, corrected to the DFT points so far, 2 runs (85 atoms): 192 to 232 s each on 8 vCPUs (AMD EPYC).", "r²SCAN+rVV10 points that settle a minimum, and its search for lower states, in the DFT code, 3 runs (85 atoms): 56 to 92 s each on one H100.", "r²SCAN+rVV10 points that settle a saddle, and its search for lower states, in the DFT code, 3 runs (85 atoms): 84 to 102 s each on one H100.", "r²SCAN+rVV10 single point of a clean slab, with the search for lower states, in the DFT code (84 atoms): 34 s on one H100.", "r²SCAN+rVV10 states of a free atom in the DFT code (1 atoms): 150 s on 8 vCPUs (AMD EPYC).", "r²SCAN+rVV10 single points for the adatom's vibrations in the DFT code, 2 runs (85 atoms): 63 to 98 s each on one H100.", "PBEsol relaxation of a bulk metal in the DFT code (1 atoms): 7 s on 8 vCPUs (AMD EPYC).", "PBEsol relaxation of a clean slab, 2 runs (84 atoms): 37 to 321 s each on 16 vCPUs (AMD EPYC).", "PBEsol single point of a clean slab, with the search for lower states, in the DFT code (84 atoms): 442 s on 16 vCPUs (Intel Xeon).", "PBEsol states of a free atom in the DFT code (1 atoms): 58 s on 8 vCPUs (AMD EPYC).", "PBEsol points that settle a minimum, and its search for lower states, in the DFT code, 2 runs (85 atoms): 35 to 36 s each on one H100.", "PBEsol points that settle a saddle, and its search for lower states, in the DFT code, 3 runs (85 atoms): 37 to 48 s each on one H100.", "RPBE relaxation of a bulk metal in the DFT code (1 atoms): 6 s on 8 vCPUs (AMD EPYC).", "RPBE relaxation of a clean slab, 2 runs (84 atoms): 31 to 713 s each on 16 vCPUs (AMD EPYC, Intel Xeon).", "RPBE single point of a clean slab, with the search for lower states, in the DFT code (84 atoms): 441 s on 16 vCPUs (Intel Xeon).", "RPBE states of a free atom in the DFT code (1 atoms): 18 s on 8 vCPUs (AMD EPYC).", "RPBE points that settle a minimum, and its search for lower states, in the DFT code, 2 runs (85 atoms): 35 to 37 s each on one H100.", "RPBE points that settle a saddle, and its search for lower states, in the DFT code, 3 runs (85 atoms): 41 to 102 s each on one H100."]}